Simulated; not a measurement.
{"formula": "Ba4AgAuO6", "space_group": "Cmcm", "property": "point defect", "of": {"defect": "O vacancy", "site": ["O", "8f", 0, 0.27, 0.6089]}, "method": {"name": "DD-RSH-CAM supercell at one k-point, with the atoms held where r²SCAN left them after a search in PBEsol, and corrected for its size", "program": "VASP 6.6.1, with our DFT code for the band gap and the permittivities, and pydefect 0.10.1 for the correction", "known_error": "Seven anion vacancies' levels were 0.2 eV from measured ones on average."}, "notes": ["The remaining notes are on the crystal's structure and ground state.", "r²SCAN puts Cu's and Ag's filled d levels too high, so such a compound's gap is typically 0.8 to 1.5 eV too narrow, and can close."], "caution": "Some of these results are doubtful; see the notes after them.", "values": {"host_band_gap_eV": 3.94, "stable_charges": [1, 0], "further_charges_may_be_stable": true, "transition_levels": [{"charges": "+1/0", "above_valence_band_eV": 1.52, "below_conduction_band_eV": 2.42}]}, "structure": {"cell": {"a": 13.258, "b": 5.807, "c": 11.431}, "sites": [["Ag", "4c", 0, 0.4052, 0.25], ["Ba", "8e", 0.3536, 0, 0], ["Ba", "8g", 0.1457, 0.9338, 0.25], ["Au", "4a", 0, 0, 0], ["O", "8e", 0.1538, 0, 0], ["O", "8f", 0, 0.27, 0.6089], ["O", "8g", 0.1598, 0.4022, 0.25]], "relaxed_in": "r²SCAN", "starting_structure": "a measured one from the Crystallography Open Database"}, "ground_state": {"method": "r²SCAN", "program": "our DFT code", "energy_above_hull_meV_per_atom": 0, "magnetic_order": "none"}, "notes_on_the_results": {"notes": ["Charges from +2 to 0 were calculated, in a supercell of 72 atoms whose images lie 10.9 Å apart. There, at one mean-value k-point, away from Γ, VASP relaxed six defect structures with PBEsol, and then, with r²SCAN, the best at each charge that the defect held. A relaxation stops, often at its first step in the second functional, once it is predicted to gain under 4 meV more in the first or 8 meV in the second, and that gain is counted. One that runs out of steps may have up to 50 meV left. The size correction (after Kumagai and Oba) uses a static permittivity of 12 to 20 by axis. Of three sites it is on the one that is lowest at a charge of +2, by 0.55 and 1.35 eV in PBEsol. Its other charges were started only there, and on another site its levels may differ.", "VASP then ran DD-RSH-CAM on two of the defect's structures and on the perfect cell, with the atoms held. Those are the states that were stable in r²SCAN or might become so, and the hybrid hasn't tested any other charge. The valence-band top is the perfect cell's highest level, moved by r²SCAN's step from its k-point to the true top, and the gap of 3.9 eV is DD-RSH-CAM's by our DFT code. These values leave out spin–orbit coupling, which hardly changes the ground state's gap. DD-RSH-CAM's share of exact exchange falls from 100% at short range to 20% at long range, which is the inverse of the crystal's electronic permittivity, and is half way between at 0.4 Å. Where a band edge is made of d levels whose shell isn't full, DD-RSH-CAM's gap can be far too wide: by 1 to 3 eV in the monoxides from MnO to NiO (Liu et al., 2020, J. Phys.: Condens. Matter 32, 015502). In our tests it is 0.7 eV too wide in TiO₂, whose shell is empty, and in LiCoO₂, whose cobalt has no moment, it is 6.5 eV where HSE06 gives 4.2.", "As the Fermi level rises through the gap, the defect's charge goes from +1 to 0. (+1/0) lies 1.52 eV above the valence-band top and 2.42 eV below the conduction-band bottom. No negative state was found to be stable in the gap.", "Counting from the valence-band top, the study from r²SCAN's energies, in HSE06's gap of 3.1 eV, has (+1/0) at 1.08 eV. That puts (+1/0) 1.98 eV below HSE06's conduction-band bottom.", "At a charge of +1, with one unpaired electron and 57% of the atoms' spin on one O, its nearest Au (at first 2.00 Å away) moves about 0.2 Å inwards. At a charge of 0, its nearest Au (at first 2.00 Å away) moves about 0.3 Å inwards.", "At a charge of 0, DD-RSH-CAM leaves a force of 0.8 eV/Å, net of any in the perfect cell, on an atom, so that state might gain up to some tenths of an eV by relaxing.", "No run was made at a negative charge, since the search stops where PBEsol shows no level of the defect's own for more electrons, so such a state isn't ruled out."]}, "run_times": {"this_property": ["Our DFT code, r²SCAN DFPT permittivity and Born charges with their ground state (24 atoms, 40 k-points, further k-points of its own for the field's response): 96 s on 16 vCPUs (Intel Xeon).", "Our DFT code, RPA@r²SCAN dielectric matrix at one q-point with its ground state (24 atoms, 3 k-points, 1,836 empty bands, 150 eV screening cutoff): 40 s on 16 vCPUs (AMD EPYC).", "Our DFT code, DD-RSH-CAM single point (24 atoms, 24 k-points): 2.8 min on 16 vCPUs (Intel Xeon).", "Our DFT code, DD-RSH-CAM's screened stand-in single point with band energies (24 atoms, 24 k-points, bands at 5 k-points): 4.8 min on 16 vCPUs (AMD EPYC).", "Our DFT code, r²SCAN single point (24 atoms, 24 k-points): 23 s on 4 vCPUs (AMD EPYC).", "Our DFT code, HSE06 single point with band energies (24 atoms, 24 k-points, bands at 5 k-points): 4.9 min on 16 vCPUs (AMD EPYC).", "Our DFT code, r²SCAN single point with band energies (24 atoms, 75 k-points, bands at 4 k-points): 11 s on 16 vCPUs (AMD EPYC).", "Our DFT code, r²SCAN DFPT Γ-point phonons, permittivity and Born charges with their ground state (24 atoms, 40 k-points, further k-points of its own for the field's response): 8.4 min on 16 vCPUs (Intel Xeon).", "pydefect, finite-size charge corrections, 7 runs: 2 to 3 s each on 4 vCPUs (AMD EPYC), summing to 18 s.", "Its runs, timed or not, include those on the perfect crystal, and the semilocal search for the defect's structures."]}}